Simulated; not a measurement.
{"material": "amorphous SiO₂/largely crystalline HfO₂ with an oxide layer of 75% Sn and 25% Lu", "family": "dipole layers between amorphous silica and largely crystalline hafnia", "design": {"dopant": "Lu", "codopant": "Sn", "share": 75}, "added_cations_1e14_per_cm2": {"Lu": 1.81, "Sn": 5.44}, "method": "Learned potentials made this structure. NEP89 quenched the two films, and PET-MAD relaxed them, and then, with every mass set to 25 u, melted the middle of the stack at 5000 K, held it at 3200 K for 4.5 ps, cooled it to 1400 K in 9 ps and then to 100 K, and relaxed it. r²SCAN at 500 eV (PAW, Γ point, dipole correction) then relaxed it for up to 12 steps, towards 0.12 eV/Å. Atoms tagged 0 stayed where the potentials put them, and those tagged 2 moved as one body. The undoped stacks' and crystalline oxides' values were calculated beforehand in the DFT code, with the same PAW files. A threshold shift is the vacuum step of a blank, which is the same stack with a layer of HfO₂, less this stack's.", "check_against_measurements": "This method missed its check: for six elements, differences between mean shifts were 0.32 V off, where 0.25 was allowed and predicting no change gives 0.44. That supports a large change's direction, and not its size. The other quantities are unchecked. No measured shift was compared for Lu. No measured shift was compared for Sn.", "limits": "There is no silicon channel, gate metal or fixed charge, and the layer was put at the interface by hand. The potentials have no explicit long-range electrostatics. PET-MAD's energies favour large dipoles more than r²SCAN's do, so it probably exaggerates differences between layers. The slab's free faces can set its gap. The melt's height is fixed by an assumed volume for each oxide, which the added thickness mostly repeats.", "note": "This is one small glass. Its step scatters from glass to glass by 0.6 to 1.2 V, depending on the layer, so only the mean of many is a prediction. A state's shares are as the DFT code divides it among the atoms, and another division would give other shares.", "zero_of_the_shifts": "The blank only adds HfO₂ to HfO₂, which should shift nothing, yet its vacuum step lies 0.26 ± 0.05 V from that of the stack with no layer, for an unknown cause. So the zero of these shifts is unsure by about that much, and those from the blank were mostly more negative than the measured ones. This layer's mean shift is negative from the blank and positive from the stack with no layer, so the calculation doesn't show which way it moves a threshold.", "threshold_shift_of_all_cells_V": {"mean": -0.09, "standard_error": 0.071, "cells": 122, "mean_from_the_stack_with_no_layer": 0.162}, "r2SCAN": {"vacuum_step_hafnia_less_silica_eV": -1.435, "slab_gap_eV": 1.035, "highest_filled_state_shares": {"O": 0.58, "Si": 0.02, "Hf": 0.0, "Sn": 0.38, "Lu": 0.02}, "lowest_empty_state_shares": {"O": 0.95, "Si": 0.0, "Hf": 0.04, "Sn": 0.01, "Lu": 0.0}, "threshold_shift_V": -0.173, "largest_force_left_eV_per_angstrom": 1.045, "dopants": {"Lu": {"effective_coordination_number": 4.71, "oxygen_bond_angstrom": 2.166, "share_of_its_oxygens_on_Si": 0.8, "share_of_its_oxygens_on_Hf": 0.1}, "Sn": {"effective_coordination_number": 4.52, "oxygen_bond_angstrom": 2.068, "share_of_its_oxygens_on_Si": 0.48, "share_of_its_oxygens_on_Hf": 0.56}}, "Si_O_Si_bridges": 41, "oxygens_on_one_Si": 16, "O_O_bonds": 0}, "structure_from_the_learned_potentials": {"cell_angstrom": [10.5, 10.5, 29.0], "elements": "O O O Si O Si O Si O O O Si Si O Si O Si O O Si O O O Si Si O O O Si Si O Si O Si O Si O Si O Si O O Si O Si O O O O Si O O O O O O O O O O Si O Si O Si O O O O O Si O Hf Hf O Hf O O O O O O Hf O Hf Hf O Hf O Hf O O O O O Hf Hf Hf O O Hf O Hf O O O O Hf Hf O O O Hf O O O Hf O O Hf O O O Hf O O O O O O Hf O Hf O O O Hf O O Hf O O Hf O O Sn Sn Lu O O O O O O O Sn O O Sn Sn Sn O O Lu O O O", "tags": "11101001101000111110100100000011100101010110010010110101001111001000111022211212212212111122111211121212112121212212112221222121211121221212122111111111111111111111111", "positions_angstrom": [[2.58, 5.693, 9.806], [4.055, 2.092, 11.652], [4.649, 0.303, 9.749], [3.048, 6.274, 8.396], [5.602, 5.905, 9.994], [3.704, 4.766, 5.931], [3.866, 1.414, 7.442], [2.934, 3.419, 15.275], [0.367, 8.862, 12.17], [5.513, 8.206, 5.316], [8.913, 4.837, 12.529], [8.765, 9.824, 6.249], [5.03, 0.634, 8.258], [2.208, 0.648, 5.493], [10.211, 8.166, 10.901], [7.398, 10.234, 11.54], [5.657, 7.187, 9.015], [8.636, 7.876, 11.085], [8.486, 1.323, 9.763], [8.962, 6.721, 6.44], [2.794, 7.016, 12.043], [8.94, 5.704, 7.72], [10.147, 10.12, 5.405], [1.817, 5.995, 11.214], [7.987, 1.631, 8.236], [7.657, 6.452, 5.47], [0.04, 3.918, 8.877], [5.44, 9.821, 7.367], [5.764, 9.775, 5.76], [8.961, 4.293, 8.517], [3.086, 3.328, 13.703], [7.244, 8.634, 11.316], [0.588, 1.316, 9.17], [3.611, 1.467, 5.841], [2.461, 5.691, 5.328], [6.676, 7.118, 14.197], [8.666, 0.412, 7.439], [8.35, 1.053, 11.382], [1.766, 6.825, 7.575], [0.885, 10.213, 9.078], [6.324, 6.992, 7.514], [8.18, 4.334, 9.938], [2.773, 3.222, 12.083], [6.371, 1.542, 8.309], [6.106, 6.777, 5.908], [9.665, 0.741, 12.31], [8.414, 3.063, 7.587], [5.112, 5.533, 5.505], [2.142, 9.886, 10.001], [1.471, 6.856, 5.966], [6.299, 8.35, 9.993], [10.239, 9.181, 9.615], [4.819, 0.511, 5.165], [8.161, 6.61, 14.709], [8.879, 8.308, 6.845], [7.734, 2.494, 11.863], [3.632, 4.993, 7.552], [3.628, 3.132, 5.519], [0.426, 6.702, 10.757], [10.152, 2.999, 11.12], [0.431, 1.243, 13.249], [6.581, 7.896, 12.638], [1.202, 9.896, 5.911], [1.726, 8.403, 5.432], [8.709, 3.755, 11.404], [1.096, 9.805, 7.516], [4.09, 7.516, 8.595], [7.354, 10.024, 5.432], [10.451, 2.507, 14.202], [2.233, 3.059, 10.282], [0.674, 2.792, 9.871], [10.402, 6.494, 5.698], [4.036, 9.455, 23.401], [9.293, 9.45, 23.413], [5.183, 0.702, 23.835], [3.258, 5.822, 19.681], [1.105, 6.751, 14.16], [0.257, 2.45, 22.017], [1.491, 0.638, 20.208], [5.508, 5.954, 22.016], [5.179, 4.204, 23.831], [9.67, 9.075, 18.817], [4.032, 5.951, 23.401], [8.039, 2.45, 21.83], [2.059, 6.637, 16.071], [1.374, 0.702, 22.299], [3.978, 3.85, 19.03], [7.366, 5.984, 19.433], [0.136, 0.589, 16.606], [5.238, 0.492, 17.896], [0.26, 9.451, 22.018], [8.034, 5.953, 21.83], [9.324, 6.0, 18.997], [1.79, 4.285, 20.248], [3.973, 4.427, 11.644], [1.369, 7.7, 22.295], [7.782, 2.276, 19.492], [3.022, 9.3, 19.652], [9.088, 0.728, 19.97], [2.743, 0.706, 23.774], [0.105, 0.537, 18.67], [10.436, 7.696, 23.829], [2.102, 0.011, 16.085], [5.179, 7.702, 23.832], [2.013, 6.361, 18.188], [9.195, 2.279, 18.016], [7.997, 0.702, 23.792], [0.216, 7.361, 18.708], [4.034, 2.451, 23.403], [3.922, 7.614, 20.14], [2.782, 5.948, 21.812], [2.41, 8.607, 15.372], [1.37, 4.2, 22.296], [2.788, 9.462, 21.814], [6.212, 2.334, 18.08], [5.514, 9.454, 22.022], [2.586, 2.481, 19.674], [7.316, 4.793, 17.45], [2.739, 4.203, 23.77], [9.291, 2.447, 23.413], [0.254, 5.949, 22.013], [3.448, 9.553, 12.716], [7.994, 7.702, 23.787], [6.624, 4.202, 22.312], [10.436, 4.198, 23.831], [6.992, 4.104, 20.134], [2.786, 2.449, 21.813], [1.238, 2.314, 18.254], [2.74, 7.704, 23.764], [1.755, 9.619, 18.0], [7.838, 9.554, 19.588], [4.341, 3.55, 16.053], [9.288, 5.948, 23.412], [5.687, 5.909, 13.844], [7.993, 4.201, 23.786], [8.043, 9.459, 21.831], [5.398, 4.115, 17.589], [10.44, 0.699, 23.834], [6.957, 7.793, 20.216], [6.628, 0.703, 22.316], [1.406, 7.898, 20.219], [5.513, 2.452, 22.023], [6.624, 7.703, 22.313], [4.006, 0.521, 16.378], [6.996, 10.05, 17.886], [3.31, 0.324, 11.252], [5.478, 7.592, 17.129], [0.048, 4.855, 13.825], [1.101, 0.018, 14.136], [1.536, 4.639, 12.117], [10.491, 7.032, 16.706], [6.088, 8.149, 15.303], [6.626, 0.703, 20.184], [9.75, 4.417, 15.875], [1.688, 1.733, 12.282], [8.686, 6.024, 16.557], [5.301, 5.963, 18.661], [4.024, 6.455, 16.395], [4.615, 3.472, 9.935], [0.013, 2.621, 16.417], [1.858, 8.516, 13.384], [7.442, 7.301, 17.672], [4.553, 9.022, 18.14], [4.842, 6.285, 12.016], [1.928, 4.68, 15.569], [2.023, 2.169, 15.814], [3.889, 0.772, 19.376]]}, "structure_after_r2SCAN": {"cell_angstrom": [10.5, 10.5, 29.0], "elements": "O O O Si O Si O Si O O O Si Si O Si O Si O O Si O O O Si Si O O O Si Si O Si O Si O Si O Si O Si O O Si O Si O O O O Si O O O O O O O O O O Si O Si O Si O O O O O Si O Hf Hf O Hf O O O O O O Hf O Hf Hf O Hf O Hf O O O O O Hf Hf Hf O O Hf O Hf O O O O Hf Hf O O O Hf O O O Hf O O Hf O O O Hf O O O O O O Hf O Hf O O O Hf O O Hf O O Hf O O Sn Sn Lu O O O O O O O Sn O O Sn Sn Sn O O Lu O O O", "tags": "11101001101000111110100100000011100101010110010010110101001111001000111022211212212212111122111211121212112121212212112221222121211121221212122111111111111111111111111", "positions_angstrom": [[2.534, 5.728, 9.797], [3.96, 2.128, 11.758], [4.6, 0.395, 9.773], [3.048, 6.274, 8.396], [5.634, 5.978, 10.021], [3.704, 4.766, 5.931], [3.866, 1.414, 7.442], [2.715, 3.423, 15.203], [0.166, 8.855, 12.184], [5.513, 8.206, 5.316], [8.751, 4.913, 12.471], [8.765, 9.824, 6.249], [5.03, 0.634, 8.258], [2.208, 0.648, 5.493], [10.042, 8.234, 10.851], [7.224, 10.345, 11.496], [5.657, 7.214, 8.98], [8.468, 7.974, 11.071], [8.473, 1.37, 9.765], [8.962, 6.721, 6.44], [2.571, 7.131, 11.938], [8.94, 5.704, 7.72], [10.147, 10.12, 5.405], [1.636, 6.08, 11.086], [7.987, 1.631, 8.236], [7.657, 6.452, 5.47], [0.04, 3.918, 8.877], [5.44, 9.821, 7.367], [5.764, 9.775, 5.76], [8.961, 4.293, 8.517], [2.781, 3.489, 13.647], [7.078, 8.754, 11.227], [0.544, 1.33, 9.191], [3.611, 1.467, 5.841], [2.461, 5.691, 5.328], [6.285, 7.425, 14.084], [8.666, 0.412, 7.439], [8.208, 1.123, 11.351], [1.766, 6.825, 7.575], [0.839, 10.231, 9.057], [6.324, 6.992, 7.514], [8.134, 4.379, 9.901], [2.682, 3.298, 12.0], [6.371, 1.542, 8.309], [6.106, 6.777, 5.908], [9.47, 0.828, 12.334], [8.414, 3.063, 7.587], [5.112, 5.533, 5.505], [2.073, 9.877, 10.022], [1.471, 6.856, 5.966], [6.216, 8.482, 9.871], [10.14, 9.267, 9.602], [4.819, 0.511, 5.165], [7.77, 6.948, 14.568], [8.879, 8.308, 6.845], [7.571, 2.581, 11.789], [3.632, 4.993, 7.552], [3.628, 3.132, 5.519], [0.252, 6.774, 10.623], [10.054, 3.047, 11.137], [0.267, 1.334, 13.185], [6.306, 8.088, 12.519], [1.202, 9.896, 5.911], [1.726, 8.403, 5.432], [8.603, 3.808, 11.357], [1.096, 9.805, 7.516], [4.09, 7.516, 8.595], [7.354, 10.024, 5.432], [10.36, 2.655, 14.137], [2.165, 3.057, 10.31], [0.614, 2.795, 9.891], [10.402, 6.494, 5.698], [3.534, 9.956, 23.186], [8.791, 9.951, 23.198], [4.681, 1.203, 23.62], [2.888, 6.278, 19.498], [1.016, 6.72, 14.073], [-0.245, 2.951, 21.802], [0.984, 1.142, 19.981], [5.006, 6.455, 21.801], [4.677, 4.706, 23.615], [9.151, 9.543, 18.574], [3.53, 6.453, 23.186], [7.537, 2.951, 21.615], [1.791, 6.687, 15.97], [0.872, 1.203, 22.084], [3.548, 4.359, 18.783], [7.058, 6.449, 19.299], [-0.277, 1.002, 16.417], [4.918, 1.033, 17.938], [-0.242, 9.953, 21.803], [7.532, 6.455, 21.615], [9.024, 6.512, 18.942], [1.371, 4.788, 20.016], [3.928, 4.466, 11.642], [0.867, 8.202, 22.08], [7.392, 2.82, 19.277], [2.42, 9.885, 19.477], [8.594, 1.204, 19.78], [2.241, 1.208, 23.559], [-0.406, 0.989, 18.469], [9.934, 8.198, 23.613], [1.623, 0.1, 15.942], [4.677, 8.204, 23.617], [1.645, 6.791, 18.061], [8.82, 2.732, 17.833], [7.495, 1.204, 23.577], [-0.182, 7.873, 18.444], [3.532, 2.953, 23.188], [3.557, 8.261, 19.683], [2.28, 6.45, 21.597], [2.104, 8.648, 15.338], [0.868, 4.701, 22.081], [2.286, 9.964, 21.598], [5.85, 2.78, 17.873], [5.012, 9.956, 21.807], [2.139, 3.017, 19.464], [6.978, 5.158, 17.338], [2.237, 4.704, 23.554], [8.789, 2.949, 23.198], [-0.248, 6.45, 21.798], [3.287, 9.637, 12.736], [7.492, 8.204, 23.572], [6.122, 4.704, 22.097], [9.934, 4.7, 23.616], [6.537, 4.587, 19.943], [2.284, 2.951, 21.597], [0.845, 2.775, 18.007], [2.238, 8.205, 23.549], [1.128, 9.952, 17.886], [7.398, 9.994, 19.467], [4.127, 3.617, 15.955], [8.786, 6.449, 23.197], [5.287, 6.202, 13.82], [7.491, 4.702, 23.571], [7.541, 9.961, 21.616], [4.985, 4.692, 17.348], [9.938, 1.2, 23.618], [6.521, 8.252, 20.025], [6.126, 1.204, 22.101], [0.994, 8.369, 20.02], [5.011, 2.953, 21.808], [6.122, 8.204, 22.098], [3.667, 0.114, 16.539], [6.274, 10.125, 17.802], [3.196, 0.403, 11.236], [5.195, 8.052, 17.017], [-0.058, 4.878, 13.621], [0.81, 0.072, 14.087], [1.402, 4.731, 11.973], [10.173, 7.239, 16.495], [5.658, 8.493, 15.153], [6.14, 1.17, 19.879], [9.424, 4.673, 15.679], [1.554, 1.735, 12.26], [8.35, 6.289, 16.32], [4.972, 6.472, 18.604], [3.817, 6.464, 16.408], [4.924, 3.434, 10.18], [-0.202, 3.015, 16.25], [1.721, 8.541, 13.287], [7.158, 7.626, 17.464], [3.785, 9.348, 17.848], [4.616, 6.432, 11.868], [1.617, 4.572, 15.687], [2.034, 2.058, 15.731], [3.399, 1.26, 19.215]]}, "run_times": ["melt and quench of 2 cells with the learned potential PET-MAD, 64 runs (167 atoms): 2,305 to 6,877 s each on 4 vCPUs (AMD EPYC, Intel Xeon).", "r²SCAN relaxation, 128 runs (167 atoms): 154 to 1,148 s each on 16 vCPUs (AMD EPYC, Intel Xeon).", "HSE06 single point, 4 runs (167 atoms): 559 to 958 s each on 16 vCPUs (AMD EPYC, Intel Xeon)."]}